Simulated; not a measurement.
{"formula": "CaGe3S4", "space_group": "Cmcm", "property": "refractive index and optical absorption", "method": {"name": "r²SCAN by independent particles, moved to HSE06's gap, without excitons, local fields, phonons or spin–orbit coupling", "program": "dft", "known_error": "In our tests on 54 crystals with direct gaps over 1.2 eV, it missed the refractive index measured below the gap by 3% on average, while Abbe numbers were about a quarter too high, and absorption near the edge was often only half the measured."}, "notes": ["The onsets share the error of HSE06's gap. In our tests on 150 semiconductors to which it gave 1 to 4 eV, HSE06 missed the measured gap by 0.3 eV on average, and was up to about 1 eV too narrow in ionic ones.", "Coordinates of k are in the reciprocal axes of the conventional cell."], "values": {"refractive_index_at_long_wavelengths": 3.37, "electronic_permittivity": 11.4, "refractive_index_at_589_nm": 4.18, "refractive_index_at_589_nm_by_polarisation": {"along a": 4.04, "along b": 3.91, "along c": 4.6}, "birefringence_at_long_wavelengths": 0.54, "birefringence_at_589_nm": 0.682, "abbe_number": null, "onset_of_direct_absorption_at_1_per_μm_eV": 1.14, "onset_above_band_gap_eV": 0.06, "onset_of_direct_absorption_at_10_per_μm_eV": 1.91, "direct_absorption_at_589_nm_per_μm": 19, "efficiency_of_an_ideal_solar_cell_0.5_μm_thick_by_direct_absorption_percent": 29.5}, "structure": {"cell": {"a": 7.726, "b": 8.244, "c": 11.128}, "sites": [["Ca", "4c", 0, 0.2416, 0.25], ["Ge", "4c", 0, 0.7813, 0.25], ["Ge", "8e", 0.2794, 0, 0], ["S", "8f", 0, 0.2879, 0.5033], ["S", "8g", 0.2364, 0.9798, 0.25]], "relaxed_in": "r²SCAN", "starting_structure": "a calculated one from the Open Quantum Materials Database"}, "ground_state": {"method": "r²SCAN", "program": "dft", "energy_above_hull_meV_per_atom": 122, "magnetic_order": "none"}, "notes_on_the_results": {"notes": ["Every transition is moved up by 0.29 eV, which makes the least direct gap 1.08 eV, as in HSE06. That is also its band gap.", "The transition across r²SCAN's least direct gap, at the zone-boundary point k = (0, 1, 0), is allowed: its Kane energy 2|p|²/m is 2.26 eV, as a mean over polarisations (0.00 along a, 0.00 along b and 6.8 along c).", "Some polarisation reaches 1 per μm at 1.09 eV, and at 1.61 eV all of them do, a spread of 0.53 eV. By axis, it is first reached at 1.61 eV along a, 1.52 eV along b and 1.09 eV along c.", "Up to 8 eV, the mean ε₂, smoothed, has peaks of 15 at 3.5 eV and 12 at 4.8 eV.", "Light of 589 nm lies above the direct gap, so the index there is the real part of a complex one, which we haven't tested and which can change fast with the wavelength. The mean index doesn't rise from 656 nm to 486, where it is 4.11 and 3.94, so it has no Abbe number.", "Sunlight (AM1.5G) offers 44.6 mA/cm² above the band gap of 1.08 eV, of which a film 500 nm thick on a mirror, with no reflection at its front, absorbs 40.7. With only the radiative loss of a perfect absorber with that gap, a film's efficiency would be 29.5%.", "The remaining notes are on the crystal's structure and ground state.", "At its size, the gap in r²SCAN is typically 20 to 40% too narrow, by our tests, and can be under half the real one."]}, "run_times": {"this_property": ["HSE06 single point with band energies (16 atoms, 75 k-points, bands at 3 k-points): 71 s on 16 vCPUs (AMD EPYC).", "r²SCAN single point with independent-particle optics, 2 runs (16 atoms, 100 k-points): 29 s (1 k-point for the optics, 34 empty bands) and 14 min (77 empty bands) on 4 vCPUs (AMD EPYC).", "Together these used 79 vCPU-minutes."]}}